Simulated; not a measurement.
{"formula": "RhInSn", "space_group": "F-43m", "property": "plasma frequency and Fermi velocity", "method": {"name": "r²SCAN", "program": "The DFT code and BoltzTraP2 26.3.1", "known_error": "In our tests on 28 metals, its plasma frequencies missed the measured ones by 13% in the median and were mostly too high, most of all in the magnets Fe and FeSn, at 1.7 and 2.6 times the measured."}, "notes": ["BoltzTraP2 interpolated the bands from 120 irreducible k-points. The sums over the Fermi surface are at 300 K, without spin–orbit coupling. The plasma frequency is Drude's, unscreened. All electrons are taken to have one mean free path λ, which isn't calculated. Correlations that make electrons heavier are left out."], "values": {"plasma_frequency_eV": 7.23, "rms_fermi_velocity_1e5_m_per_s": 9.4, "resistivity_times_mean_free_path_1e-16_ohm_m2": 8.98}, "structure": {"cell": {"a": 6.317}, "sites": [["Rh", "4a", 0, 0, 0], ["In", "4c", 0.25, 0.25, 0.25], ["Sn", "4d", 0.75, 0.75, 0.75]], "relaxed_in": "r²SCAN", "starting_structure": "a calculated one from the Open Quantum Materials Database"}, "ground_state": {"method": "r²SCAN", "program": "dft", "energy_above_hull_meV_per_atom": 50, "magnetic_order": "none"}, "notes_on_the_results": {"notes": ["On their own k-mesh, these sums have 0.48 states per eV and atom at the Fermi level."]}, "run_times": {"this_property": ["r²SCAN single point with band energies, 3 runs (3 atoms, 9×9×9 k-mesh): from 8 s (bands at 56 k-points) to 14 s (bands at 320 k-points) on 4 vCPUs (AMD EPYC), summing to 32 s.", "BoltzTraP2, band interpolation and Boltzmann transport, 2 runs (3 atoms, 3 bands): 8 s (56 irreducible k-points) and 10 s (120 irreducible k-points) on 4 vCPUs (AMD EPYC).", "Together these used 3.3 vCPU-minutes."]}}